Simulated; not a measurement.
{"formula": "Ta3FeAl2C", "space_group": "Fd-3m", "property": "magnetic moments under pressure", "method": {"name": "r²SCAN, from cells of slightly less and more volume with the shape and atoms relaxed, at 0 K", "program": "dft", "known_error": "In our tests of r²SCAN on three strongly magnetic metals, the net moment's fall with pressure was within 12% of the measured one in two of them, but three times too small in YFe₂, and in 29 crystals whose d ln m/d ln V was 1 or more, another meta-GGA found no magnetic order in half, and typically differed by a factor of two in the rest."}, "notes": ["The values leave out spin–orbit coupling.", "The remaining notes are on the crystal's structure and ground state.", "r²SCAN can give a metal moments that are too large, or that the real one lacks, and can choose the wrong order."], "values": {"log_moment_slope_with_log_volume": 3.6, "hydrostatic_bulk_modulus_GPa": 208}, "structure": {"origin_choice": 2, "cell": {"a": 11.573}, "sites": [["Ta", "48f", 0.433, 0.125, 0.125], ["Fe", "16c", 0, 0, 0], ["Al", "32e", 0.2073, 0.2073, 0.2073], ["C", "16d", 0.5, 0.5, 0.5]], "relaxed_in": "r²SCAN", "starting_structure": "a guess, made by putting other elements into another crystal's structure, and relaxing or resizing it with learned potentials"}, "ground_state": {"method": "r²SCAN", "program": "dft", "energy_above_hull_meV_per_atom": 0, "magnetic_order": "antiferromagnetic"}, "notes_on_the_results": {"notes": ["With 2% less and more volume (steps of 0.02 in ln V), and the shape and atoms relaxed, in the same magnetic order, the pressure changes by +4.34 and −3.96 GPa, which is a bulk modulus of 208 GPa.", "The integral of the spin density's size, which is 0.35 μB per atom, changes by −7.49% when squeezed and by +6.91% when stretched, so d ln m/d ln V is 3.60."]}, "run_times": {"this_property": ["r²SCAN relaxation in a fixed cell, 5 runs (28 atoms, 6×6×6 k-mesh, spin-polarised): from 48 s (3 steps) to 2.2 min (4 steps) on 16 vCPUs, summing to 7.9 min."]}}